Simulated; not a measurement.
{"material": "amorphous Ta₃₃W₃₁Ba₁₉Ti₁₇ oxide", "nominal_atomic_percent": {"Ba": 5.78, "O": 69.56, "Ta": 10.05, "Ti": 5.18, "W": 9.44}, "how_its_cells_were_made": "The learned potential PET-MAD-S 1.6 cooled 6 melts of about 100 atoms (starting temperature 4100 to 4500 K) at 90 to 99 K/ps, with its pressure corrected to DFT's, to 45% of their starting temperature, and then to 300 K in a few ps. VASP, in r²SCAN+rVV10 without spin, then relaxed each glass's atoms and volume at 0 K. Springs kept the hot anions from pairing. So fast a quench leaves more disorder than a real glass has, and the composition may really crystallise or unmix.", "cell": "Number 2 of 6. One cell's values scatter about the glass's.", "atoms_in_the_cell": {"Ba": 6, "O": 71, "Ta": 10, "Ti": 5, "W": 10}, "structure": {"method": "A learned potential's quench, last relaxed in r²SCAN+rVV10 by our DFT code.", "cubic_cell_side_angstrom": 11.608, "positions_angstrom": {"Ba": [[6.17, 4.29, 0.56], [0.39, 2.48, 9.94], [9.21, 11.06, 0.26], [1.71, 2.13, 5.63], [5.42, 8.17, 9.5], [0.69, 8.0, 10.73]], "O": [[10.0, 8.59, 0.43], [3.04, 0.02, 0.86], [1.19, 5.34, 6.37], [10.48, 6.17, 11.08], [11.01, 3.25, 6.28], [9.7, 1.21, 2.04], [4.83, 6.96, 0.26], [1.74, 9.02, 7.58], [3.82, 5.0, 7.41], [5.16, 1.3, 5.0], [8.2, 6.39, 0.62], [2.09, 11.19, 6.39], [9.87, 8.13, 9.41], [8.65, 4.35, 10.55], [2.2, 7.61, 1.63], [8.95, 10.13, 8.28], [10.83, 9.65, 6.66], [2.47, 0.7, 9.22], [2.14, 10.04, 2.91], [11.55, 10.45, 9.23], [5.71, 7.39, 4.98], [9.73, 0.89, 9.57], [2.24, 6.37, 9.19], [6.7, 3.51, 9.14], [5.04, 0.11, 2.69], [7.0, 11.0, 5.99], [10.35, 5.61, 5.08], [5.15, 5.71, 2.51], [7.23, 4.92, 6.69], [4.66, 2.36, 7.89], [9.24, 3.85, 7.79], [8.02, 8.38, 6.49], [5.11, 10.74, 10.39], [4.46, 0.05, 6.99], [7.82, 5.46, 3.98], [4.6, 10.1, 4.9], [2.08, 3.35, 8.33], [3.46, 10.22, 8.55], [2.8, 6.37, 4.04], [4.68, 1.51, 10.6], [7.56, 8.96, 11.05], [5.89, 5.7, 8.57], [9.41, 0.82, 6.78], [8.64, 4.06, 1.81], [3.15, 8.9, 11.09], [5.23, 8.93, 7.04], [7.8, 6.69, 9.67], [0.41, 8.18, 4.24], [11.11, 3.48, 3.37], [9.22, 6.26, 7.64], [6.4, 0.57, 8.4], [6.83, 9.43, 3.78], [10.39, 5.81, 2.09], [0.79, 0.86, 3.09], [8.8, 3.29, 4.73], [0.49, 10.26, 0.77], [2.55, 8.61, 5.35], [6.9, 0.35, 0.61], [5.05, 4.79, 5.02], [4.92, 2.12, 1.4], [0.08, 4.95, 8.6], [6.25, 3.11, 3.44], [4.99, 9.75, 1.21], [0.21, 0.72, 7.67], [0.67, 1.26, 0.64], [4.16, 4.15, 10.18], [11.25, 7.26, 6.96], [3.29, 2.62, 3.55], [4.23, 8.22, 3.0], [7.15, 2.35, 6.25], [10.95, 3.53, 0.54]], "Ta": [[6.98, 4.19, 5.02], [3.57, 9.8, 6.53], [4.48, 0.38, 9.11], [10.75, 5.15, 6.96], [5.14, 0.24, 0.47], [11.21, 2.11, 2.03], [9.7, 4.84, 3.5], [9.6, 8.28, 7.57], [1.55, 10.95, 8.25], [7.78, 5.11, 8.64]], "Ti": [[0.62, 8.55, 6.08], [9.3, 2.61, 6.39], [5.23, 9.88, 3.2], [2.04, 8.18, 3.51], [6.51, 8.98, 5.62]], "W": [[3.85, 8.22, 0.95], [4.87, 1.94, 3.25], [1.51, 11.33, 1.7], [8.79, 7.7, 11.09], [9.64, 4.86, 0.41], [2.02, 5.1, 7.98], [4.59, 6.27, 4.05], [4.94, 4.01, 8.65], [6.17, 0.81, 6.59], [10.15, 11.48, 8.21]]}}, "density": {"method": "The volume that VASP's r²SCAN+rVV10 gave after the learned potential's quench.", "known_error": "It was 4% from the measured density (root mean square) in 45 oxide glasses and dense films.", "g_per_cm3": 6.21}, "thermal_conductivity": {"method": "Calculated by the harmonic theory of Allen and Feldman, in r²SCAN+rVV10 without spin, by our plane-wave PAW DFT code. That relaxed the cell's atoms again at its volume, to 0.003 eV/Å, and found its force constants by perturbation theory, at 500 eV and Γ. They were interpolated to 4×4×4 wavevectors, with the long-ranged forces of the Born charges. A mode's diffusivity sums its couplings to the others by the heat flux, and we gave that sum's delta function a Gaussian's standard deviation of 1.1 meV, which is four spacings of the lower half of the modes. The modes have Bose–Einstein statistics, and the structure is frozen at every temperature. Anharmonicity, the long free paths of sound waves, any electrons' heat and a film's interfaces are left out.", "known_error": "It usually reads low, and it failed its check on films. For about 55 bulk oxide glasses at room temperature, it gave a median 0.8 of the measured value, and 0.65 to 1.1 for eight in ten. About a quarter of those were measured as diffusivities, which we multiplied by our own heat capacities. For 19 oxide and nitride films the median was 0.8 too, but that range was 0.5 to 1.6, and it predicted the changes between one laboratory's films no better than assuming none. In–Zn and In–Ga–Zn oxides read 0.45 to 0.75, and no oxide of Hf or Zr could be checked. Other temperatures are nearly unchecked, and the cold values can be much lower still, as Si₃N₄'s was at 100 K.", "at_300_k_w_per_m_k": 0.508, "along_x_y_and_z_at_300_k_w_per_m_k": [0.515, 0.472, 0.539], "by_temperature_w_per_m_k": {"100 K": 0.272, "150 K": 0.357, "200 K": 0.421, "250 K": 0.471, "300 K": 0.508, "400 K": 0.558, "500 K": 0.588, "600 K": 0.606}}, "dielectric_response": {"method": "Perturbation theory in r²SCAN+rVV10 by our DFT code, on a shifted 2×2×2 mesh, with the ions' part from the harmonic modes at Γ. One soft mode can dominate that part in a cell.", "known_error": "These weren't themselves checked against measurements. In 356 oxide cells both constants were a median 2% above those of a method in VASP, whose static constant erred by about 25% against measured oxides. That one was 1.6 to 1.8 times too high for five of nine films with much La or Zr, and only 0.4 to 0.6 of the four highest measured constants, those of Nb₂O₅, SrTa₂O₆, LaLuO₃ and a bismuth borate.", "electronic_dielectric_constant": 3.84, "static_dielectric_constant": 18.0, "mean_born_charges_e": {"Ba": 2.96, "O": -2.16, "Ta": 5.75, "Ti": 4.66, "W": 5.45}}, "run_times": ["r²SCAN+rVV10 relaxation, perturbation theory with a field and Allen–Feldman sums in our DFT code (102 atoms): 655 s on 16 vCPUs (AMD EPYC)."]}